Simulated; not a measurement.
{"formula": "SrAu2", "space_group": "Imma", "property": "shifts of the vibrations at Γ with pressure", "method": {"name": "harmonic modes at Γ, from force constants by perturbation theory in r²SCAN, in cells with 2% less and more volume, with the shape and atoms relaxed", "program": "The DFT code, with our own scripts for the modes and their slopes", "known_error": "In our only test on a metal, Sb, the slope was nearly twice the measured one, while in 14 insulators without moments, half of 62 measured slopes, all under 10 cm⁻¹ per GPa, were met within 0.4."}, "notes": ["A Grüneisen parameter is −d ln ν/d ln V, and a slope is that times the frequency over the bulk modulus, both at zero pressure and 0 K.", "Under 50 cm⁻¹ neither a Grüneisen parameter nor a slope counts as a value, since a small error in the forces can change them much.", "In our tests, two codes' Grüneisen parameters differed by up to 0.15 for lines above 170 cm⁻¹, and mostly by up to 0.4 for those from 90 to 150, and none under 90 was compared. For a line near 90 cm⁻¹ that pressure softens fast, they were −5.9 and −4.4.", "In our tests on 20 non-magnetic metals in r²SCAN, 1.5 times the k-points along each axis changed the highest line's Grüneisen parameter by 3% or less in 18, and by 10 and 14% in the other two.", "The k-points can move a metal's low modes far: in our tests a denser mesh raised one by half in one metal, and made a large imaginary one real in another.", "The values leave out spin–orbit coupling."], "caution": "Some of these results are doubtful; see the notes after them.", "structure": {"cell": {"a": 4.761, "b": 7.549, "c": 8.247}, "sites": [["Sr", "4e", 0, 0.25, 0.0365], ["Au", "8h", 0, 0.0418, 0.6638]], "relaxed_in": "r²SCAN", "starting_structure": "a measured one from the Crystallography Open Database"}, "values": {"highest_mode_slope_cm-1_per_GPa": 4.4, "highest_mode_gruneisen_parameter": 1.7, "least_gruneisen_parameter_of_modes_from_50_cm-1": 1.0, "modes": [{"frequency_cm-1": 38, "symmetry": "Ag", "allowed_in": "Raman", "gruneisen_parameter": null, "slope_cm-1_per_GPa": null, "kinetic_energy_and_motion": "Au 87%"}, {"frequency_cm-1": 42, "symmetry": "B1u", "allowed_in": "infrared", "gruneisen_parameter": null, "slope_cm-1_per_GPa": null, "kinetic_energy_and_motion": "Au 98%"}, {"frequency_cm-1": 46, "symmetry": "B1g", "allowed_in": "Raman", "gruneisen_parameter": null, "slope_cm-1_per_GPa": null, "kinetic_energy_and_motion": "Au 100%"}, {"frequency_cm-1": 49, "symmetry": "B3g", "allowed_in": "Raman", "gruneisen_parameter": null, "slope_cm-1_per_GPa": null, "kinetic_energy_and_motion": "Au 100%"}, {"frequency_cm-1": 72, "symmetry": "B2u", "allowed_in": "infrared", "gruneisen_parameter": 1.1, "slope_cm-1_per_GPa": 1.4, "kinetic_energy_and_motion": "Au 93%"}, {"frequency_cm-1": 95, "symmetry": "B3g", "allowed_in": "Raman", "gruneisen_parameter": 1.0, "slope_cm-1_per_GPa": 1.8, "kinetic_energy_and_motion": "Au 89%"}, {"frequency_cm-1": 99, "symmetry": "B2g", "allowed_in": "Raman", "gruneisen_parameter": 1.8, "slope_cm-1_per_GPa": 3.4, "kinetic_energy_and_motion": "Sr 88%"}, {"frequency_cm-1": 102, "symmetry": "B2u", "allowed_in": "infrared", "gruneisen_parameter": 1.9, "slope_cm-1_per_GPa": 3.7, "kinetic_energy_and_motion": "Sr 75%, Au 25%"}, {"frequency_cm-1": 103, "symmetry": "B1u", "allowed_in": "infrared", "gruneisen_parameter": 2.2, "slope_cm-1_per_GPa": 4.3, "kinetic_energy_and_motion": "Sr 80%, Au 20%"}, {"frequency_cm-1": 103, "symmetry": "B3u", "allowed_in": "infrared", "gruneisen_parameter": 2.0, "slope_cm-1_per_GPa": 3.9, "kinetic_energy_and_motion": "Sr 82%, Au 18%"}, {"frequency_cm-1": 110, "symmetry": "Ag", "allowed_in": "Raman", "gruneisen_parameter": 2.5, "slope_cm-1_per_GPa": 5.2, "kinetic_energy_and_motion": "Sr 86%"}, {"frequency_cm-1": 116, "symmetry": "Ag", "allowed_in": "Raman", "gruneisen_parameter": 1.4, "slope_cm-1_per_GPa": 3.1, "kinetic_energy_and_motion": "Au 99%"}, {"frequency_cm-1": 117, "symmetry": "B2g", "allowed_in": "Raman", "gruneisen_parameter": 1.3, "slope_cm-1_per_GPa": 2.9, "kinetic_energy_and_motion": "Au 88%"}, {"frequency_cm-1": 119, "symmetry": "Au", "allowed_in": "neither Raman nor infrared", "gruneisen_parameter": 1.0, "slope_cm-1_per_GPa": 2.2, "kinetic_energy_and_motion": "Au 100%"}, {"frequency_cm-1": 140, "symmetry": "B3g", "allowed_in": "Raman", "gruneisen_parameter": 1.7, "slope_cm-1_per_GPa": 4.4, "kinetic_energy_and_motion": "Sr 89%"}], "bulk_modulus_GPa": 53, "percent_change_of_axes_for_1_percent_of_volume": {"a": 0.15, "b": 0.66, "c": 0.19}}, "ground_state": {"method": "r²SCAN", "program": "dft", "energy_above_hull_meV_per_atom": 0, "magnetic_order": "none"}, "notes_on_the_results": {"notes": ["If it's really a metal, free electrons largely hide the infrared lines.", "A separate calculation of its harmonic spectrum, by frozen waves, found no imaginary mode at its own wavevectors."]}, "run_times": {"this_property": ["r²SCAN relaxation in a fixed cell, 8 runs (6 atoms, 576 k-points): from 9 s (2 steps) to 22 s (3 steps) on 16 vCPUs (Intel Xeon), summing to 1.7 min.", "r²SCAN DFPT Γ-point phonons with their ground state, 3 runs (6 atoms, 576 k-points): 4.8 to 6.3 min each on 16 vCPUs (Intel Xeon), summing to 17 min.", "Together these used 5.0 vCPU-hours."]}}